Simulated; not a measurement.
{"material": "amorphous SiO₂/largely crystalline HfO₂ with an oxide layer of Li, at 3.6×10¹⁴ cations/cm²", "family": "thinner and thicker dipole layers between amorphous silica and largely crystalline hafnia", "design": {"dopant": "Li", "codopant": null, "share": 50, "cations": 4}, "added_cations_1e14_per_cm2": {"Li": 3.63}, "method": "Learned potentials made this structure. NEP89 quenched the two films, and PET-MAD relaxed them, and then, with every mass set to 25 u, melted the middle of the stack at 5000 K, held it at 3200 K for 4.5 ps, cooled it to 1400 K in 9 ps and then to 100 K, and relaxed it. r²SCAN at 500 eV (PAW, Γ point, dipole correction) then relaxed it for up to 12 steps, towards 0.12 eV/Å. Atoms tagged 0 stayed where the potentials put them, and those tagged 2 moved as one body. The undoped stacks' and crystalline oxides' values were calculated beforehand in the DFT code, with the same PAW files. A threshold shift is the vacuum step of a blank, which is the same stack with a layer of HfO₂, less this stack's. The blank's layer has as many cations as this one. What HSE06 adds to the blank is taken from a blank with eight. No cell was tested for whether bonds still join the silica to the hafnia.", "check_against_measurements": "At this dose the method failed its check. With La, Al and Y, mean shifts from the blank were 0.165 V off, where predicting no shift gives 0.166, though the three came out in the measured order. From the stack with no layer, which wasn't the check's zero, they were 0.05 V off. The measured values were interpolated or scaled from other doses, and the other elements and quantities are unchecked at this one. No measured shift was compared for Li.", "limits": "There is no silicon channel, gate metal or fixed charge, and the layer was put at the interface by hand. The potentials have no explicit long-range electrostatics. PET-MAD's energies favour large dipoles more than r²SCAN's do, so it probably exaggerates differences between layers. The slab's free faces can set its gap. The melt's height is fixed by an assumed volume for each oxide, which the added thickness mostly repeats.", "note": "This is one small glass. Its step scatters from glass to glass by 0.6 to 1.2 V, depending on the layer, so only the mean of many is a prediction. A state's shares are as the DFT code divides it among the atoms, and another division would give other shares.", "zero_of_the_shifts": "The blank only adds HfO₂ to HfO₂, which should shift nothing, yet its vacuum step lies 0.21 ± 0.05 V from that of the stack with no layer, for an unknown cause. So the zero of these shifts is unsure by about that much, and those from the blank were mostly more negative than the measured ones.", "threshold_shift_of_all_cells_V": {"mean": -0.721, "standard_error": 0.085, "cells": 127, "mean_from_the_stack_with_no_layer": -0.509}, "r2SCAN": {"vacuum_step_hafnia_less_silica_eV": -1.11, "slab_gap_eV": 3.947, "highest_filled_state_shares": {"O": 0.95, "Si": 0.0, "Hf": 0.05, "Li": 0.0}, "lowest_empty_state_shares": {"O": 0.45, "Si": 0.0, "Hf": 0.54, "Li": 0.0}, "threshold_shift_V": 0.193, "largest_force_left_eV_per_angstrom": 0.104, "dopants": {"Li": {"effective_coordination_number": 3.41, "oxygen_bond_angstrom": 1.965, "share_of_its_oxygens_on_Si": 0.38, "share_of_its_oxygens_on_Hf": 0.85}}, "Si_O_Si_bridges": 43, "oxygens_on_one_Si": 10, "O_O_bonds": 0}, "structure_from_the_learned_potentials": {"cell_angstrom": [10.5, 10.5, 27.0], "elements": "O Si O O O O O O Si Si O O O Si O O O Si O O Si O O O Si Si O Si Si Si Si O O O O O O Si Si O Si O Si O O O O O Si Si O O O Si O O O Si O O Si O Si O O Si Si O O O O O Hf O O O Hf O O O O O O O O O Hf O Hf O O O O O O O Hf O O O O O Hf O Hf O O O Hf O Hf Hf Hf O O O Hf O Hf Hf O O O Hf Hf O Hf O Hf O O Hf O O O Hf O Hf Hf Hf O Hf O O O Li Li Li O Li", "tags": "110000110001111101010001101100011000100010010101110001001001010101101000212111222211222212122122111221111212222212121111211221222122111112122111111111", "positions_angstrom": [[2.674, 1.657, 11.781], [0.854, 0.991, 9.345], [7.84, 9.416, 5.772], [8.157, 5.403, 7.562], [1.144, 0.239, 6.019], [3.814, 4.537, 5.76], [6.464, 9.085, 10.668], [6.784, 0.969, 9.825], [5.002, 1.686, 6.295], [2.759, 5.348, 6.722], [5.724, 2.92, 5.549], [2.136, 9.153, 14.599], [4.347, 0.044, 9.965], [3.102, 0.17, 11.08], [8.182, 7.666, 12.052], [8.653, 4.561, 12.449], [7.448, 3.324, 9.07], [9.907, 4.838, 11.512], [1.737, 1.59, 8.141], [10.282, 0.465, 14.109], [8.158, 5.497, 5.934], [0.932, 2.723, 5.821], [3.029, 6.828, 6.141], [9.407, 4.738, 9.955], [9.783, 7.806, 11.695], [9.995, 9.21, 8.825], [9.831, 8.599, 10.277], [1.711, 2.934, 11.271], [6.322, 9.556, 6.338], [4.019, 7.942, 6.756], [8.679, 4.283, 8.612], [4.986, 5.495, 10.187], [10.447, 6.348, 11.562], [1.177, 5.092, 6.621], [6.14, 9.698, 7.956], [0.122, 8.522, 5.776], [8.228, 2.019, 13.295], [4.744, 5.787, 8.618], [5.435, 4.437, 6.003], [9.903, 0.354, 8.874], [7.148, 8.902, 12.157], [5.652, 0.36, 5.678], [0.051, 3.935, 6.399], [2.813, 3.951, 10.652], [9.838, 3.474, 7.794], [5.201, 2.934, 10.333], [8.956, 8.503, 7.812], [1.75, 10.419, 10.193], [8.689, 0.568, 13.878], [6.18, 2.359, 9.193], [4.578, 7.365, 8.193], [5.369, 8.294, 5.925], [9.338, 4.465, 5.445], [4.763, 5.066, 13.981], [8.583, 6.984, 5.534], [2.973, 9.179, 6.666], [0.594, 2.251, 10.299], [1.333, 9.26, 6.623], [5.412, 1.902, 7.84], [1.71, 2.711, 14.358], [9.041, 8.372, 6.19], [3.455, 9.672, 12.275], [1.845, 1.586, 6.521], [4.225, 6.542, 13.597], [5.596, 4.886, 7.565], [4.377, 4.171, 10.985], [5.876, 10.104, 9.553], [3.397, 1.702, 6.112], [0.116, 8.513, 12.838], [3.217, 5.222, 8.305], [0.969, 8.95, 8.18], [6.674, 5.241, 5.305], [6.408, 7.869, 21.269], [6.064, 8.74, 13.348], [10.364, 6.13, 21.642], [0.699, 8.074, 16.752], [1.008, 2.122, 18.052], [0.821, 3.825, 17.007], [2.306, 9.626, 21.69], [5.11, 9.618, 21.639], [2.624, 4.371, 19.866], [10.405, 4.382, 19.679], [5.869, 2.317, 17.337], [3.702, 9.554, 18.071], [2.306, 6.12, 21.684], [7.88, 0.872, 19.878], [6.406, 0.869, 21.266], [7.552, 9.622, 21.695], [8.038, 3.851, 14.196], [10.411, 0.873, 19.682], [4.535, 4.207, 12.589], [10.356, 2.633, 21.633], [2.63, 0.871, 19.874], [3.605, 0.719, 15.538], [5.161, 7.863, 19.681], [7.883, 7.876, 19.885], [5.3, 8.092, 17.505], [4.386, 8.269, 15.785], [3.934, 4.527, 15.377], [5.154, 4.368, 19.673], [2.3, 2.625, 21.684], [8.836, 9.844, 17.973], [4.417, 0.861, 17.3], [9.111, 7.966, 15.203], [1.69, 0.757, 14.769], [10.413, 7.887, 19.69], [1.358, 6.043, 14.555], [7.877, 4.377, 19.873], [3.744, 6.12, 20.156], [7.547, 2.622, 21.684], [8.995, 6.126, 20.169], [1.156, 4.374, 21.262], [0.537, 7.832, 14.682], [5.159, 0.865, 19.678], [6.981, 4.817, 17.233], [5.109, 6.114, 21.634], [7.696, 0.966, 17.05], [7.906, 0.1, 15.234], [9.101, 7.985, 17.174], [8.954, 4.288, 17.124], [5.105, 2.621, 21.631], [7.084, 7.738, 16.887], [3.21, 2.52, 18.025], [1.162, 7.876, 21.272], [1.157, 0.875, 21.267], [4.325, 6.159, 17.949], [3.746, 9.622, 20.161], [7.552, 6.119, 21.694], [8.99, 2.626, 20.159], [6.295, 4.802, 14.374], [10.362, 9.634, 21.653], [3.741, 2.622, 20.155], [6.096, 10.207, 17.251], [9.221, 6.137, 18.041], [9.305, 2.433, 18.087], [1.829, 4.349, 15.344], [9.385, 4.819, 15.293], [6.402, 4.37, 21.261], [4.082, 8.485, 13.85], [8.999, 9.626, 20.173], [2.631, 7.874, 19.877], [5.201, 4.324, 17.44], [1.105, 0.847, 16.678], [8.101, 2.681, 15.932], [8.087, 10.203, 12.553], [2.584, 8.976, 16.499], [7.277, 8.588, 15.057], [7.899, 1.358, 11.487], [0.665, 3.909, 12.048], [1.3, 7.626, 18.386]]}, "structure_after_r2SCAN": {"cell_angstrom": [10.5, 10.5, 27.0], "elements": "O Si O O O O O O Si Si O O O Si O O O Si O O Si O O O Si Si O Si Si Si Si O O O O O O Si Si O Si O Si O O O O O Si Si O O O Si O O O Si O O Si O Si O O Si Si O O O O O Hf O O O Hf O O O O O O O O O Hf O Hf O O O O O O O Hf O O O O O Hf O Hf O O O Hf O Hf Hf Hf O O O Hf O Hf Hf O O O Hf Hf O Hf O Hf O O Hf O O O Hf O Hf Hf Hf O Hf O O O Li Li Li O Li", "tags": "110000110001111101010001101100011000100010010101110001001001010101101000212111222211222212122122111221111212222212121111211221222122111112122111111111", "positions_angstrom": [[2.617, 1.657, 11.812], [0.838, 1.012, 9.341], [7.84, 9.416, 5.772], [8.157, 5.403, 7.562], [1.144, 0.239, 6.019], [3.814, 4.537, 5.76], [6.466, 9.13, 10.656], [6.792, 0.992, 9.805], [5.002, 1.686, 6.295], [2.759, 5.348, 6.722], [5.724, 2.92, 5.549], [2.216, 9.436, 14.447], [4.344, 0.121, 9.886], [3.106, 0.219, 11.01], [8.201, 7.777, 12.096], [8.579, 4.73, 12.291], [7.448, 3.324, 9.07], [9.896, 4.952, 11.442], [1.737, 1.59, 8.141], [10.385, 0.705, 13.896], [8.158, 5.497, 5.934], [0.932, 2.723, 5.821], [3.029, 6.828, 6.141], [9.448, 4.838, 9.881], [9.79, 7.892, 11.696], [9.995, 9.21, 8.825], [9.78, 8.614, 10.256], [1.668, 2.967, 11.289], [6.322, 9.556, 6.338], [4.019, 7.942, 6.756], [8.679, 4.283, 8.612], [4.98, 5.504, 10.184], [10.472, 6.443, 11.558], [1.177, 5.092, 6.621], [6.14, 9.698, 7.956], [0.122, 8.522, 5.776], [8.281, 2.199, 13.154], [4.744, 5.787, 8.618], [5.435, 4.437, 6.003], [9.903, 0.354, 8.874], [7.193, 9.038, 12.131], [5.652, 0.36, 5.678], [0.051, 3.935, 6.399], [2.796, 3.944, 10.658], [9.838, 3.474, 7.794], [5.184, 2.946, 10.32], [8.956, 8.503, 7.812], [1.746, 10.442, 10.165], [8.78, 0.763, 13.738], [6.168, 2.372, 9.188], [4.578, 7.365, 8.193], [5.369, 8.294, 5.925], [9.338, 4.465, 5.445], [4.798, 5.198, 13.88], [8.583, 6.984, 5.534], [2.973, 9.179, 6.666], [0.575, 2.266, 10.3], [1.333, 9.26, 6.623], [5.412, 1.902, 7.84], [1.795, 3.007, 14.162], [9.041, 8.372, 6.19], [3.527, 9.696, 12.14], [1.845, 1.586, 6.521], [4.313, 6.667, 13.424], [5.596, 4.886, 7.565], [4.362, 4.185, 10.97], [5.875, 10.138, 9.535], [3.397, 1.702, 6.112], [0.173, 8.692, 12.726], [3.217, 5.222, 8.305], [0.969, 8.95, 8.18], [6.674, 5.241, 5.305], [6.459, 8.202, 21.084], [6.116, 8.939, 13.33], [10.415, 6.464, 21.458], [0.767, 8.427, 16.626], [1.07, 2.345, 17.86], [0.864, 4.078, 16.862], [2.357, 9.96, 21.505], [5.162, 9.951, 21.454], [2.676, 4.704, 19.681], [10.456, 4.715, 19.495], [5.904, 2.661, 17.186], [3.752, 9.904, 17.888], [2.358, 6.454, 21.499], [7.932, 1.205, 19.694], [6.458, 1.203, 21.081], [7.604, 9.956, 21.511], [8.069, 4.028, 14.062], [10.462, 1.206, 19.498], [4.533, 4.246, 12.567], [10.408, 2.967, 21.449], [2.681, 1.205, 19.69], [3.695, 1.056, 15.325], [5.212, 8.196, 19.496], [7.934, 8.209, 19.7], [5.351, 8.422, 17.353], [4.39, 8.494, 15.658], [3.954, 4.758, 15.279], [5.205, 4.701, 19.488], [2.352, 2.959, 21.5], [8.91, 10.167, 17.819], [4.474, 1.206, 17.099], [9.188, 8.198, 15.075], [1.812, 1.034, 14.533], [10.464, 8.221, 19.505], [1.469, 6.345, 14.458], [7.928, 4.711, 19.688], [3.796, 6.454, 19.971], [7.599, 2.956, 21.5], [9.046, 6.459, 19.984], [1.208, 4.708, 21.078], [0.629, 8.118, 14.586], [5.211, 1.198, 19.493], [7.087, 5.131, 17.046], [5.161, 6.447, 21.45], [7.766, 1.248, 16.911], [8.044, 0.326, 15.123], [9.167, 8.294, 17.029], [9.06, 4.582, 16.944], [5.157, 2.954, 21.447], [7.143, 8.074, 16.76], [3.216, 2.795, 17.842], [1.214, 8.209, 21.088], [1.208, 1.208, 21.083], [4.4, 6.487, 17.782], [3.797, 9.955, 19.977], [7.604, 6.452, 21.509], [9.041, 2.96, 19.975], [6.324, 4.96, 14.295], [10.414, 9.967, 21.469], [3.792, 2.955, 19.97], [6.141, 10.533, 17.059], [9.309, 6.438, 17.846], [9.355, 2.731, 17.912], [1.843, 4.611, 15.204], [9.491, 5.006, 15.08], [6.454, 4.704, 21.076], [4.138, 8.594, 13.727], [9.05, 9.96, 19.989], [2.682, 8.207, 19.693], [5.303, 4.663, 17.255], [1.174, 1.124, 16.443], [8.147, 2.93, 15.791], [8.144, 10.354, 12.448], [2.642, 9.296, 16.355], [7.352, 8.847, 14.959], [7.968, 1.485, 11.366], [0.607, 3.985, 11.989], [1.368, 7.971, 18.238]]}, "run_times": ["melt and quench of 2 cells with the learned potential PET-MAD, 64 runs (150 atoms): 2,123 to 4,184 s each on 4 vCPUs (AMD EPYC, Intel Xeon).", "r²SCAN relaxation, 127 runs (150 atoms): 63 to 584 s each on 16 vCPUs (AMD EPYC, Intel Xeon).", "HSE06 single point, 4 runs (150 atoms): 293 to 664 s each on 16 vCPUs (AMD EPYC)."]}